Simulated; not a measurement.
{"formula": "TmTaO4", "space_group": "P2/c", "property": "orbital make-up of the electronic states", "method": {"name": "r²SCAN, with Löwdin's projections of the states", "program": "our DFT code", "known_error": "In our tests on 61 crystals, our DFT code and VASP agreed within 0.05 eV on a centre and 1 point on a share nine times in ten, but another choice of orbitals often changes a share by 10 to 60% of itself, and typically moves a centre by 0.1 eV, or by 0.3 for an early metal's d and 0.7 for a metal's p."}, "notes": ["Our DFT code projects the states on free atoms' orbitals, made orthogonal by Löwdin's method, and our own script averages over energy, so counts and shares are approximate.", "A shell's centre is the mean energy of the middle 80% of its filled states, over all its element's atoms, and its marks are the means around their 10% and 90% points. Its count includes its share of the bonds, so a formally empty shell has one too.", "What a shell has below the lowest energy that is counted, as in the 2s bands of N, O and F, is left out, so its count can be short.", "Energies are from the valence-band top, and states are counted down to −12 eV. A shell may have gaps between its marks, so its centre is a mean and needn't be a level. Weight in a distant band can pull a mark far out, and the centre too.", "The shares of the highest filled and the lowest empty state are means over any states that are degenerate with them. Those within 0.3 eV can differ, since a flatter band nearby can outweigh that state.", "The rest of the states lies in shells that aren't named, such as most elements' outer s, or in no orbital, as between the atoms. Most metals' empty p shells aren't projected on, so their neighbours' counts and shares take in part of that weight.", "The d shell of Tm is wide enough to take in part of the neighbours' states, so its weight in the filled states can be too high.", "These states are calculated without spin–orbit coupling, which would split Ta 5d.", "The remaining notes are on the crystal's structure and ground state.", "Tm is calculated as trivalent, with its 4f electrons held in the core, so their moment and levels are left out. Its PAW file is pslibrary's, regenerated with an added f projector that was set by agreement with VASP.", "Tm's empty 4f level may really lie below the conduction band, and narrow the gap.", "The gap in r²SCAN is usually too narrow, unless a real 4f level lies inside it.", "The ground state's values with spin–orbit coupling are our DFT code's without it, plus the changes that VASP finds in r²SCAN, since our DFT code can't add it with our PAW files that hold 4f electrons in the core."], "values": {"filled_shells": {"Tm 5d": {"electrons_per_atom": 1.1, "centre_eV": -2.93, "lower_mark_eV": -4.6, "upper_mark_eV": -1.0}, "Ta 5d": {"electrons_per_atom": 2.3, "centre_eV": -3.57, "lower_mark_eV": -4.7, "upper_mark_eV": -1.6}, "O 2p": {"electrons_per_atom": 4.9, "centre_eV": -2.22, "lower_mark_eV": -4.4, "upper_mark_eV": -0.5}}, "shares_within_0.3_eV_of_the_valence_band_top_percent": {"O 2p": 96, "Tm 5d": 1, "Ta 5d": 1, "the rest": 2}, "shares_within_0.3_eV_of_the_conduction_band_bottom_percent": {"Ta 5d": 75, "O 2p": 13, "Tm 5d": 9, "the rest": 3}, "shares_of_the_highest_filled_state_percent": {"O 2p": 97, "Tm 5d": 1, "the rest": 2}, "shares_of_the_lowest_empty_state_percent": {"Ta 5d": 74, "Tm 5d": 14, "O 2p": 9, "the rest": 3}}, "structure": {"cell": {"a": 5.058, "b": 5.388, "c": 5.244, "beta": 96.21}, "sites": [["Tm", "2e", 0, 0.2339, 0.25], ["Ta", "2f", 0.5, 0.6988, 0.25], ["O", "4g", 0.2485, 0.0793, 0.5942], ["O", "4g", 0.2647, 0.437, 0.9923]], "relaxed_in": "r²SCAN", "starting_structure": "a calculated one from the Materials Project"}, "ground_state": {"method": "r²SCAN", "program": "our DFT code", "energy_above_hull_meV_per_atom": 0, "magnetic_order_without_4f_moments": "none"}, "run_times": {"this_property": ["Our DFT code, r²SCAN single point with density of states (12 atoms, 5×5×5 k-mesh, 11×11×11 k-mesh for the density of states): 19 s on 16 vCPUs (AMD EPYC)."]}}